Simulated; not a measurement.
{"formula": "K2Na3GaBr6", "space_group": "C2/m", "property": "effective masses", "method": {"name": "r²SCAN+rVV10 without spin–orbit coupling or phonons, as the bare bands' conductivity masses, averaged over each edge's carriers at 300 K", "program": "The DFT code and BoltzTraP2 26.3.1", "known_error": "In our tests against HSE06 with spin–orbit coupling, r²SCAN's mean masses were 8% off for the electrons of 12 semiconductors and 13% off for the holes of nine, which were mostly too light."}, "notes": ["A carrier's mass is the harmonic mean over directions.", "The distance to the next band is the least at one k-point, among the states within 0.1 eV of the edge.", "Coordinates of k are in the reciprocal axes of the conventional cell.", "The remaining notes are on the crystal's structure and ground state.", "The gap of a halide in r²SCAN+rVV10 is typically 25 to 35% too narrow, by our tests."], "structure": {"cell": {"a": 19.117, "b": 4.332, "c": 8.788, "beta": 104.63}, "sites": [["K", "4i", 0.3348, 0, 0.1713], ["Na", "2a", 0, 0, 0], ["Na", "4i", 0.3335, 0, 0.6672], ["Ga", "2c", 0, 0, 0.5], ["Br", "4i", 0.1607, 0, 0.0967], ["Br", "4i", 0.1701, 0, 0.5643], ["Br", "4i", 0.4933, 0, 0.757]], "relaxed_in": "r²SCAN+rVV10", "starting_structure": "a calculated one from the Alexandria database"}, "values": {"electron_mass_mₑ": 1.0, "electron_masses_by_direction_mₑ": {"along b": 0.51, "along c": 1.1, "normal to the bc plane": 19}, "electron_density_of_states_mass_mₑ": 2.5, "effective_density_of_conduction_states_at_300_K_per_cm3": 1e+20, "conduction_bottom_at": "zone-boundary point k = (0, 0, 0.5)", "distance_to_the_next_conduction_band_eV": 0.31, "hole_mass_mₑ": 1.6, "hole_masses_by_direction_mₑ": {"at 21° from c": 1.0, "at 9° from [101]": 2.0, "along b": 2.7}, "hole_density_of_states_mass_mₑ": 2.4, "effective_density_of_valence_states_at_300_K_per_cm3": 9.4e+19, "valence_top_at": "near k = (1, 0.15, −0.5)", "distance_to_the_next_valence_band_eV": 1.16}, "ground_state": {"method": "r²SCAN+rVV10", "program": "dft", "energy_above_hull_meV_per_atom": 55, "magnetic_order": "none"}, "run_times": {"this_property": ["r²SCAN+rVV10 single point with band energies, 5 runs (12 atoms, 36 k-points): from 10 s (bands at 50 k-points) to 25 s (bands at 320 k-points) on 16 vCPUs (Intel Xeon), summing to 75 s.", "r²SCAN+rVV10 single point with band energies (12 atoms, 36 k-points, bands at 1 k-point): 10 s on 4 vCPUs (Intel Xeon).", "BoltzTraP2, band interpolation and Boltzmann transport (12 atoms, 3 bands, 553 irreducible k-points): 4 s on 4 vCPUs (AMD EPYC).", "Together these used 21 vCPU-minutes."]}}